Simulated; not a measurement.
{"formula": "K2PbGeO4", "space_group": "Pmn2_1", "property": "relaxed structure and formation energy", "method": {"name": "r²SCAN", "program": "dft", "known_error": "On oxides and halides in our tests, it missed measured formation enthalpies by 0.07 eV per atom and volumes by 1% on average. Its competing phases and elements may have used any of our builds. Put on one zero, their energies agreed within 0.13 meV per atom in nine of ten, but about one magnetic run in fifty ended in another state."}, "notes": ["A learned potential took the relaxation's first steps, and DFT finished it. No distortion of lower symmetry was looked for, except any that an order of spins or orbitals brings, so the crystal may be unstable against one.", "The values with spin–orbit coupling rest on a further run, with no atom moved. All the others leave it out. In our tests on four compounds of Pb, formation energies lay 0.12 eV per atom below measured enthalpies on average without the coupling, and 0.03 below with it.", "The hull is built from a list of measured and predicted phases of these elements, in the same method. Most of those were relaxed by a learned potential and then loosely by DFT, which in a few left the potential's cell as it was.", "Without spin–orbit coupling, which lowers free atoms of Tl, Pb, Bi and Po, the cohesive energy is too high.", "A label such as O1 counts that element's sites, in the structure's order.", "The formation energy is relative to bcc K, fcc Pb, diamond Ge and O₂ molecules.", "Our list of phases has no other structure of this formula, so none was compared.", "The gap in r²SCAN is typically 20 to 30% too narrow, by our tests.", "With spin–orbit coupling a gap in r²SCAN is usually too narrow, so it needn't be nearer the real one than the gap without."], "values": {"formation_energy_eV_per_atom": -1.731, "energy_above_hull_meV_per_atom": 31, "cohesive_energy_eV_per_atom": 4.2, "band_gap_eV": 3.67, "gap_is_direct": true, "least_direct_gap_eV": 3.67, "density_g_per_cm3": 4.72, "volume_Å3_per_atom": 18.54, "magnetic_order": "none", "formation_energy_with_spin_orbit_eV_per_atom": -1.7, "band_gap_with_spin_orbit_eV": 3.42, "least_direct_gap_with_spin_orbit_eV": 3.45, "dimensions_of_bonding": 3, "is_polar": true, "nearest_neighbours_Å": {"Ge–O": 1.75, "Pb–O": 2.15, "K–O": 2.62}, "neighbours": {"K": "5 O at 2.62 to 2.98 Å", "Pb": "4 O (1 at 2.15, 1 at 2.20 and 2 at 2.58 Å, the nearest two 94° apart) [PbO₄, with angles of 94, 97, 98 and 157°]", "Ge": "4 O (2 at 1.75 and 2 at 1.79 Å) [GeO₄ tetrahedron, angles 106 to 115°]", "O1": "1 Ge at 1.79 Å, 1 Pb at 2.15 Å (Ge–O–Pb 129°) and 2 K at 2.62 Å", "O2": "1 Ge at 1.79 Å, 1 Pb at 2.20 Å (Ge–O–Pb 141°) and 2 K at 2.66 Å", "O3": "1 Ge at 1.75 Å, 1 Pb at 2.58 Å and 3 K (2 at 2.72 and 1 at 2.98 Å)"}, "shortest_distances_of_other_pairs_Å": {"K–Ge": 3.46, "K–Pb": 3.54, "Pb–Ge": 3.57, "K–K": 3.72}, "lowest_mixture_of_other_formulas": [{"formula": "K2GeO3", "space_group": "Cmce", "share_of_atoms": 0.75, "formation_energy_eV_per_atom": -1.932, "structure_is_by_analogy": true}, {"formula": "PbO", "space_group": "P4/nmm", "share_of_atoms": 0.25, "formation_energy_eV_per_atom": -1.248, "structure_is_from": "the Materials Project"}], "energy_above_that_mixture_meV_per_atom": 31}, "structure": {"cell": {"a": 8.015, "b": 6.603, "c": 5.605}, "sites": [["K", "4b", 0.2408, 0.1852, 0], ["Pb", "2a", 0, 0.7091, 0.0036], ["Ge", "2a", 0, 0.3521, 0.5261], ["O", "2a", 0, 0.4152, 0.8376], ["O", "2a", 0, 0.5879, 0.3701], ["O", "4b", 0.1843, 0.216, 0.4763]], "relaxed_in": "r²SCAN", "before_relaxation": {"source": "a calculated one from the Alexandria database", "space_group": "Pmn2_1", "cell": {"a": 8.052, "b": 6.817, "c": 5.706}, "sites": [["K", "4b", 0.2441, 0.179, 0], ["Pb", "2a", 0, 0.6892, 0.0065], ["Ge", "2a", 0, 0.3476, 0.5271], ["O", "2a", 0, 0.3992, 0.8403], ["O", "2a", 0, 0.5835, 0.3808], ["O", "4b", 0.1857, 0.2148, 0.4718]]}}, "notes_on_the_results": {"notes": ["Through its 4 O, Pb shares corners with 4 Ge. Through its 4 O, Ge shares corners with 4 Pb. That count leaves out K.", "No moments survive from a start with parallel spins.", "The band gap is direct, at a point near k = (0.48, 0.49, 0.01). Here k is in the reciprocal axes of the conventional cell."]}, "run_times": {"relaxation_and_ground_state": ["The learned potential PET-MAD, first guess at the structure, which DFT may not use (16 atoms): 14 s on 4 vCPUs (AMD EPYC).", "r²SCAN single point, 3 runs (16 atoms): from 10 s (24 k-points) to 40 s (144 k-points) on 4 vCPUs (Intel Xeon), summing to 87 s.", "r²SCAN relaxation (16 atoms, 36 k-points, 7 steps): 34 s on 4 vCPUs (Intel Xeon).", "r²SCAN single point with band energies (16 atoms, 36 k-points, bands at 74 k-points): 18 s on 16 vCPUs (Intel Xeon).", "r²SCAN single point with band energies, 3 runs (16 atoms, 36 k-points): from 15 s (bands at 5 k-points) to 29 s (bands at 23 k-points) on 4 vCPUs (Intel Xeon), summing to 62 s.", "r²SCAN+SOC single point with band energies, 2 runs (16 atoms, 24 k-points): 19 s (bands at 15 k-points) and 26 s (with a search for the band edges over many further k-points) on 16 vCPUs (Intel Xeon).", "Together these used 30 vCPU-minutes."]}}